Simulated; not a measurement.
{"formula": "Np2N3", "space_group": "Ia-3", "property": "orbital make-up of the electronic states", "method": {"name": "r²SCAN, with Löwdin's projections of the states", "program": "our DFT code", "known_error": "In our tests on 61 crystals, our DFT code and VASP agreed within 0.05 eV on a centre and 1 point on a share nine times in ten, but another choice of orbitals often changes a share by 10 to 60% of itself, and typically moves a centre by 0.1 eV, or by 0.3 for an early metal's d and 0.7 for a metal's p."}, "notes": ["Our DFT code projects the states on free atoms' orbitals, made orthogonal by Löwdin's method, and our own script averages over energy, so counts and shares are approximate.", "A shell's centre is the mean energy of the middle 80% of its filled states, over all its element's atoms, and its marks are the means around their 10% and 90% points. Its count includes its share of the bonds, so a formally empty shell has one too.", "What a shell has below the lowest energy that is counted, as in the 2s bands of N, O and F, is left out, so its count can be short.", "Energies are from the Fermi level, and states are counted down to −12 eV. A shell may have gaps between its marks, so its centre is a mean and needn't be a level. Weight in a distant band can pull a mark far out, and the centre too.", "In reality the 5f states of Np are much changed by spin–orbit coupling and by correlation, which are left out, so their figures are only a rough guide.", "Densities of states are of both spins, and are converged to about 5%, except beside narrow peaks and in dips. Those at the Fermi level are averaged over about 0.1 eV, so beside a steep edge they take in its tail.", "The rest of the states lies in shells that aren't named, such as most elements' outer s, or in no orbital, as between the atoms. Most metals' empty p shells aren't projected on, so their neighbours' counts and shares take in part of that weight.", "The d shell of Np is wide enough to take in part of the neighbours' states, so its weight in the filled states and at the Fermi level can be too high.", "The remaining notes are on the crystal's structure and ground state.", "A partly filled 5f shell has several states in r²SCAN, and a calculation can end in one that is up to 0.1 eV per atom above the lowest, with another gap and another ranking of the magnetic orders. In our tests, r²SCAN's volumes for metals with moments on uranium, plutonium or americium ran from 6% too small to 15% too large.", "The ground state's moments on neptunium are the spins alone, without the orbital moments that spin–orbit coupling brings. The real moments on neptunium, and their order, may be quite different, and in many such metals they vanish.", "DFT can miss strong correlation in the 5f bands of neptunium, so the real states at the Fermi level may be quite different.", "r²SCAN can give a metal moments that are too large, or that the real one lacks, and can choose the wrong order."], "values": {"filled_shells": {"Np 6d": {"electrons_per_atom": 1.7, "centre_eV": -3.69, "lower_mark_eV": -4.9, "upper_mark_eV": -1.9}, "Np 5f": {"electrons_per_atom": 3.8, "centre_eV": -1.37, "lower_mark_eV": -3.3, "upper_mark_eV": -0.3}, "N 2p": {"electrons_per_atom": 3.7, "centre_eV": -3.22, "lower_mark_eV": -4.6, "upper_mark_eV": -2.0}}, "states_at_the_fermi_level_per_eV_per_atom": 0.31, "mean_states_per_eV_per_atom_in_ranges_from_the_fermi_level": {"−1.5 to 0 eV": 0.67, "−0.3 to 0 eV": 0.45, "0 to 0.3 eV": 0.37, "0 to 1.5 eV": 1.15}, "shares_at_the_fermi_level_percent": {"Np 5f": 81, "N 2p": 8, "Np 6d": 8, "the rest": 3}, "states_at_the_fermi_level_per_eV_per_atom_of_its_element": {"Np 6d": 0.063, "Np 5f": 0.62, "N 2p": 0.042}}, "structure": {"cell": {"a": 10.697}, "sites": [["Np", "8a", 0, 0, 0], ["Np", "24d", 0.2773, 0, 0.25], ["N", "48e", 0.0993, 0.1312, 0.6323]], "relaxed_in": "r²SCAN", "starting_structure": "a measured one from the Crystallography Open Database"}, "ground_state": {"method": "r²SCAN", "program": "our DFT code", "energy_above_hull_meV_per_atom": 0, "magnetic_order": "ferromagnetic"}, "notes_on_the_results": {"notes": ["Within 1.5 eV of the Fermi level the density of states, per eV and atom and averaged over about 0.1 eV, is highest (2.94) at +1.25 eV. It stays above half of that from +1.02 to +1.48 eV. Unaveraged, it is under 0.002, as in a gap or a very light band, from about −1.57 to −1.27 eV.", "The remaining notes are on the crystal's structure and ground state.", "Spin–orbit coupling takes the ground state's density of states at the Fermi level from 0.31 to 0.38 per eV per atom."]}, "run_times": {"this_property": ["Our DFT code, r²SCAN single point with density of states (40 atoms, 5×5×5 k-mesh, 9×9×9 k-mesh for the density of states, spin-polarised): 13 min on 16 vCPUs (AMD EPYC)."]}}